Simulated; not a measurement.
{"formula": "C10H14", "space_group": "P2_1/c", "property": "band gap", "method": {"name": "HSE06, without phonons or spin–orbit coupling, but for the values that name the coupling", "program": "dft", "known_error": "In our tests on crystals of molecules or rare-gas atoms, HSE06's gap was 2 to 4.6 eV narrower than our G₀W₀'s and 3.8 narrower than one measured band gap, though 0.3 above one edge of absorption."}, "notes": ["Coordinates of k are in the reciprocal axes of the conventional cell."], "values": {"band_gap_eV": 4.88, "gap_type": "indirect", "valence_top_at": "zone-boundary point k = (0.5, 0, 0)", "conduction_bottom_at": "Γ", "least_direct_gap_eV": 4.94, "least_direct_gap_at": "zone-boundary point k = (0.5, 0, 0)", "band_gap_with_spin_orbit_eV": 4.88}, "structure": {"cell": {"a": 4.643, "b": 15.292, "c": 7.107, "beta": 125.48}, "sites": [["C", "4e", 0.0283, 0.1316, 0.1821], ["C", "4e", 0.0411, 0.5855, 0.1938], ["C", "4e", 0.1056, 0.5379, 0.068], ["C", "4e", 0.118, 0.6087, 0.5641], ["C", "4e", 0.2699, 0.2098, 0.2784], ["H", "4e", 0.0985, 0.0904, 0.9232], ["H", "4e", 0.1306, 0.2317, 0.676], ["H", "4e", 0.2479, 0.6657, 0.6756], ["H", "4e", 0.3294, 0.5542, 0.0627], ["H", "4e", 0.3065, 0.555, 0.6293], ["H", "4e", 0.373, 0.2228, 0.4576], ["H", "4e", 0.4927, 0.1988, 0.2673]], "relaxed_in": "r²SCAN+rVV10", "starting_structure": "a measured one from the Crystallography Open Database"}, "ground_state": {"method": "r²SCAN+rVV10", "program": "dft", "energy_above_hull_meV_per_atom": 209, "band_gap_eV": 3.99, "magnetic_order": "none"}, "notes_on_the_results": {"notes": ["Spin–orbit coupling doesn't change the gap in r²SCAN on this structure, and so is taken not to change HSE06's.", "The remaining notes are on the crystal's structure and ground state.", "Its volume ends 9% smaller and its cell's b ends 6% shorter than in the measured structure from which it began. The calculation leaves out thermal and zero-point expansion."]}, "run_times": {"this_property": ["HSE06 single point with band energies (48 atoms, 16 k-points, bands at 5 k-points): 16 s on 16 vCPUs (Intel Xeon).", "r²SCAN single point (48 atoms, 24 k-points): 14 s on 4 vCPUs (Intel Xeon).", "r²SCAN single point (48 atoms, 96 k-points): 14 s on 16 vCPUs (Intel Xeon).", "r²SCAN single point with band energies, 2 runs (48 atoms, 24 k-points): 12 s (bands at 20 k-points) and 13 s (bands at 78 k-points) on 16 vCPUs (Intel Xeon).", "r²SCAN+SOC single point with band energies (48 atoms, 24 k-points, with a search for the band edges over many further k-points): 7 s on 16 vCPUs (AMD EPYC).", "Together these used 17 vCPU-minutes.", "Of these, the runs added for a study of the band edges with spin–orbit coupling (methods run: r²SCAN, r²SCAN+SOC) used 13 vCPU-minutes.", "A calculation may also rest on runs that weren't added for it."]}}